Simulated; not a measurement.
{"film": "amorphous GeS₂", "guest": "Na", "charge": "+1", "method": "Plane-wave PAW DFT in our DFT code, at Γ, in fixed periodic cells with one added atom of the guest. Many starts were proposed by a learned potential, and r²SCAN found every structure here, with a cutoff of 330 eV, coarse grids and a held total spin. Energies are single points at those structures, with a free spin and the program's search for lower electronic states, in r²SCAN, r²SCAN+rVV10 and PBEsol at 570 eV, and in HSE06 and DD-PBE0 at 510 eV. (The cutoffs are smooth, and the program's warnings quote their upper ends, 10% higher.) Another method may prefer another site, spin or path than r²SCAN's. DD-PBE0 is PBE0 with 1/ε∞ of exact exchange, here 0.23. A full shell with a wide gap was tested for a magnetic state only in r²SCAN. There is no spin–orbit coupling, and no thermal or zero-point term. A cell's highest filled and lowest empty Kohn–Sham levels are given where they lie at the guest, shifted for its images, which can put them outside the gap.", "cells": "The film is modelled by 6 periodic cells, with no surface, which were chosen from 10 for a low energy and a wide gap. First a learned NEP potential quenched them from the melt at a median rate of about 0.5 K/ps under 0.3 GPa, and the learned PET-MAD-S 1.6 annealed those. r²SCAN, in an earlier build of our DFT code, then aged each by keeping whichever of over 100 local disturbances lowered it, and r²SCAN+rVV10 relaxed it to zero stress. This record uses 2 of them. ", "check_against_measurements": "This film and charge haven't been checked. In the method's main check, which it missed, singly charged ions' barriers in SiO₂ and As₂Se₃ were about a quarter too low. Six looser comparisons were from 56% too low to 31% too high, and four disputed or doubtful measurements were missed by factors of 2 to 9.", "known_errors": "Cells' barriers scatter by a median 21% of their mean. A missed chain leaves a barrier too high, and a missed site too low. Searched twice as hard from another seed, 11 barriers under 2.8 eV moved by a mean of 7% (37% at worst). Higher ones are usually too high: 11 moved by a mean of 12% (39% at worst), mostly downwards. The RPA, at r²SCAN's structures, differed from 113 full shells' barriers by a mean of 4%, and VASP's r²SCAN from 14 barriers by 1%. In cells four times as large, 9 barriers at charge +1 moved by a mean of 1.4%, and 3 other saddles weren't found again. Real films have rarer and deeper traps, and other defects, than a few small cells do.", "film_alone": {"atoms_in_a_cell": {"Ge": 34, "S": 68}, "density_g_per_cm3": 2.77, "r²SCAN_permittivity_at_Γ_as_a_median_of_three_cells": {"static": 6.29, "optical": 4.33}, "flaws_summed_over_these_cells": {"Ge with 2 bonds": 3, "Ge with 3 bonds": 2}}, "definitions": "A cell's barrier is the highest top on the lowest chain of hops found that takes the guest from its lowest site to a site at least 10 Å away, and counts from the lowest site. The search, in r²SCAN, pulled the guest from the low sites in many directions, ran elastic bands between some of them, converged the saddles that mattered, and relaxed to both sides of each. The other methods were run only at the first site and r²SCAN's one or two highest tops, so they can miss their own highest. It's that atom's own barrier, with no field and no other defect. The charge is the whole cell's, and the barrier has no correction for its images. The film's strain energy is that of its atoms as they stand, with the guest taken away, over the untouched film. Its lasting change compares the last site with the first, each emptied and relaxed. Two of the film's atoms count as bonded up to 0.33 Å over their covalent radii's sum, unless both are Si, Ge, B or P and they share two or more N, O or C neighbours. A bond is listed as broken or made only if their distance also changes by over 0.5 Å, and a metal's contacts with metals, Si or Ge aren't listed.", "this_charge's_mean_energy_over_the_stablest_at_mid-gap_eV": {"r²SCAN": 0.0, "HSE06": 0.0}, "mean_barrier_eV": {"r²SCAN": 0.39, "r²SCAN+rVV10": 0.39, "PBEsol": 0.39, "HSE06": 0.38, "DD-PBE0": 0.38}, "methods_spread_percent_of_r²SCAN's": 3, "methods_agree_on_the_cells'_order": true, "rates": {"about": "log₁₀ of the rate a second of such a move, from each method's mean barrier, with an assumed prefactor of 10¹³ a second, no field, and the film and the charge unchanged. An error of 0.2 eV is 1.5 powers of ten at 400 °C.", "100 °C": {"r²SCAN": 7.7, "r²SCAN+rVV10": 7.7, "PBEsol": 7.7, "HSE06": 7.9, "DD-PBE0": 7.9, "r²SCAN's_slowest_and_fastest_cells": [5.4, 10.2]}, "400 °C": {"r²SCAN": 10.1, "r²SCAN+rVV10": 10.1, "PBEsol": 10.1, "HSE06": 10.2, "DD-PBE0": 10.2, "r²SCAN's_slowest_and_fastest_cells": [8.8, 11.4]}}, "by_cell": {"cell 1": {"search": "138 pulls and 11 bands met 46 sites and 17 converged saddles, in 5,334 force calls, of which the last 3,683 gained little or nothing.", "barrier_eV": {"r²SCAN": 0.57, "r²SCAN+rVV10": 0.57, "PBEsol": 0.55, "HSE06": 0.56, "DD-PBE0": 0.56}, "r²SCAN": {"lowest_site": {"film's_bonds_changed": "none", "neighbours_Å": "S 2.73, S 2.81, S 2.84, S 2.86, S 3.11", "guest's_Bader_charge_e": 0.88, "cell's_moment_μB": 0, "film's_strain_energy_eV": 0.17, "atoms_within_3.6_Å_of_the_guest_xyz": "S -2.59 -0.36 -0.80; S 0.00 2.78 -0.39; S -0.78 -0.57 2.68; S 2.49 -0.84 -1.14; S -0.21 -3.05 -0.61; S 2.83 0.75 2.09"}, "highest_top": {"distance_from_the_lowest_site_Å": 8.5, "film's_bonds_changed_since_then": "none", "neighbours_Å": "S 2.66, S 2.69, S 2.77", "guest's_Bader_charge_e": 0.89, "cell's_moment_μB": 0, "film's_strain_energy_eV": 0.3, "atoms_within_3.6_Å_of_the_guest_xyz": "S 2.43 1.08 0.01; S -0.97 -2.30 -0.99; S -1.97 0.98 1.69; S 1.98 -1.14 -2.68"}, "hops": [{"top_eV": 0.35, "top_is": "a site with next to no barrier beside it", "neighbours_at_the_top_Å": "S 2.66, S 2.71, S 2.78, S 3.03", "next_site_eV": 0.12, "neighbours_there_Å": "S 2.79, S 2.87, S 2.88, S 3.06", "guest_moves_Å": 6.0, "film's_largest_move_Å": 0.4, "lesser_sites_passed": 2}, {"top_eV": 0.39, "neighbours_at_the_top_Å": "S 2.81, S 2.83, S 2.85, S 2.98", "next_site_eV": 0.31, "neighbours_there_Å": "S 2.85, S 2.86, S 2.88, S 2.96, S 3.00, S 3.05", "guest_moves_Å": 6.3, "film's_largest_move_Å": 0.2, "lesser_sites_passed": 2}, {"top_eV": 0.47, "neighbours_at_the_top_Å": "S 2.79, S 2.83, S 2.90, S 3.00, S 3.23", "next_site_eV": 0.39, "neighbours_there_Å": "S 2.84, S 2.87, S 2.91, S 2.96, S 2.97, S 3.12", "guest_moves_Å": 2.6, "film's_largest_move_Å": 0.2}, {"top_eV": 0.54, "neighbours_at_the_top_Å": "S 2.71, S 2.72, S 2.78", "next_site_eV": 0.22, "neighbours_there_Å": "S 2.92, S 2.98, S 3.01, S 3.08, S 3.10, S 3.11", "guest_moves_Å": 3.4, "film's_largest_move_Å": 0.2}, {"top_eV": 0.57, "neighbours_at_the_top_Å": "S 2.66, S 2.69, S 2.77", "next_site_eV": 0.22, "neighbours_there_Å": "S 2.83, S 2.88, S 2.93, S 2.93, S 2.94, S 3.06", "guest_moves_Å": 4.0, "film's_largest_move_Å": 0.3}], "film's_bonds_changed_at_the_end": "none", "lasting_change_in_the_film_eV": 0.0}}, "cell 2": {"search": "231 pulls and 9 bands met 46 sites and 13 converged saddles, in 6,886 force calls, until nothing was left to try.", "barrier_eV": {"r²SCAN": 0.21, "r²SCAN+rVV10": 0.21, "PBEsol": 0.22, "HSE06": 0.2, "DD-PBE0": 0.21}, "r²SCAN": {"lowest_site": {"film's_bonds_changed": {"broken": {"Ge–S": 1}, "made": {"Ge–S": 1}}, "neighbours_Å": "S 2.78, S 2.80, S 2.90, S 3.00, S 3.01", "guest's_Bader_charge_e": 0.88, "cell's_moment_μB": 0, "film's_strain_energy_eV": -0.19, "atoms_within_3.6_Å_of_the_guest_xyz": "S 2.69 0.68 -0.15; S -1.56 1.18 -2.00; S 0.27 -0.96 2.72; S -2.77 -0.94 0.65; S 0.10 -2.99 -0.30; Ge -1.97 -0.80 2.75; S 0.76 3.37 -0.41; Ge 0.85 -2.96 1.84"}, "highest_top": {"distance_from_the_lowest_site_Å": 4.3, "film's_bonds_changed_since_then": "none", "neighbours_Å": "S 2.70, S 2.76, S 2.80", "guest's_Bader_charge_e": 0.89, "cell's_moment_μB": 0, "film's_strain_energy_eV": -0.18, "atoms_within_3.6_Å_of_the_guest_xyz": "S -2.13 -1.66 0.01; S 2.72 -0.48 -0.08; S -0.89 2.47 -0.97; S 0.99 0.46 -3.41"}, "hops": [{"top_eV": 0.21, "neighbours_at_the_top_Å": "S 2.70, S 2.76, S 2.80", "next_site_eV": 0.05, "neighbours_there_Å": "S 2.91, S 3.03, S 3.05, S 3.14, S 3.25", "guest_moves_Å": 6.4, "film's_largest_move_Å": 0.3, "lesser_sites_passed": 4}, {"top_eV": 0.21, "neighbours_at_the_top_Å": "S 2.82, S 2.86, S 2.90, S 3.30", "next_site_eV": -0.03, "neighbours_there_Å": "S 2.84, S 2.87, S 2.88, S 2.89, S 3.05", "guest_moves_Å": 5.8, "film's_largest_move_Å": 0.2, "lesser_sites_passed": 1}, {"top_eV": 0.02, "top_is": "a site with next to no barrier beside it", "neighbours_at_the_top_Å": "S 2.81, S 2.82, S 2.84, S 3.01, S 3.17", "next_site_eV": 0.02, "neighbours_there_Å": "S 2.81, S 2.82, S 2.84, S 3.01, S 3.17", "guest_moves_Å": 1.6, "film's_largest_move_Å": 0.4}], "film's_bonds_changed_at_the_end": "none", "lasting_change_in_the_film_eV": 0.0}}}, "doubts": ["Some of these results are doubtful; see the notes after them."], "notes_on_the_results": {"doubts": ["At the lowest site in cell 2, the guest binds to or undoes a flaw of the cell's own (Ge with 3 bonds), which may hold some of the charge, and may be rarer in a real film."]}, "run_times": ["further relaxations at one charge, in r²SCAN at the searches' cutoff, in our DFT code, 2 runs (103 atoms): 69 s each on one H100.", "a stretch of the search for hops, in r²SCAN at the searches' cutoff, in our DFT code, 2 runs (103 atoms): 628 to 797 s each on one H100.", "single points in r²SCAN, with the search for lower states, in our DFT code, 6 runs (102 to 103 atoms): 264 to 638 s each on 8 vCPUs (AMD EPYC 9755).", "single points in r²SCAN, then r²SCAN+rVV10, then PBEsol, with the search for lower states, in our DFT code, 6 runs (103 atoms): 116 to 221 s each on 8 vCPUs (AMD EPYC 9755).", "single points in HSE06, then DD-PBE0, with the search for lower states, in our DFT code, 6 runs (103 atoms): 17 to 23 s each on one H100.", "relaxations of the film with the guest taken out, in r²SCAN at the searches' cutoff, in our DFT code, 2 runs (102 atoms): 262 to 331 s each on 4 vCPUs (AMD EPYC 9755)."]}